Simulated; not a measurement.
{"formula": "Zr4Ni3As8", "space_group": "P-4m2", "property": "relaxed structure and formation energy", "method": {"name": "r²SCAN", "program": "dft", "known_error": "On compounds other than oxides and halides in our tests, it missed measured formation enthalpies by 0.06 eV per atom and volumes by 1.6% on average. Its competing phases and elements may have used any of our builds. Put on one zero, their energies agreed within 0.13 meV per atom in nine of ten, but about one magnetic run in fifty ended in another state."}, "notes": ["A learned potential took the relaxation's first steps, and DFT finished it. No distortion of lower symmetry was looked for, except any that an order of spins or orbitals brings, so the crystal may be unstable against one.", "The hull is built from a list of measured and predicted phases of these elements, in the same method. Most of those were relaxed by a learned potential and then loosely by DFT, which in a few left the potential's cell as it was.", "In our tests the cohesive energies of 22 transition metals missed by 0.4 eV per atom on average, and a compound carries its elements' errors in proportion.", "The states at the Fermi level are averaged over about 0.1 eV.", "A label such as Zr1 counts that element's sites, in the structure's order.", "The formation energy is relative to ω-Zr (lower in r²SCAN than its usual form), ferromagnetic fcc Ni and black As (not its usual form).", "Our list of phases has no other structure of this formula, so none was compared.", "The relaxed crystal is itself among the listed phases, one from the Materials Project."], "structure": {"cell": {"a": 3.814, "c": 17.586}, "sites": [["Zr", "2g", 0, 0.5, 0.1335], ["Zr", "2g", 0, 0.5, 0.6233], ["Ni", "1a", 0, 0, 0], ["Ni", "1b", 0.5, 0.5, 0], ["Ni", "1c", 0.5, 0.5, 0.5], ["As", "2e", 0, 0, 0.2551], ["As", "2f", 0.5, 0.5, 0.2551], ["As", "2g", 0, 0.5, 0.4297], ["As", "2g", 0, 0.5, 0.92]], "relaxed_in": "r²SCAN", "before_relaxation": {"source": "a calculated one from the Materials Project", "space_group": "P-4m2", "cell": {"a": 3.806, "c": 17.65}, "sites": [["Zr", "2g", 0, 0.5, 0.1337], ["Zr", "2g", 0, 0.5, 0.6231], ["Ni", "1a", 0, 0, 0], ["Ni", "1b", 0.5, 0.5, 0], ["Ni", "1c", 0.5, 0.5, 0.5], ["As", "2e", 0, 0, 0.2554], ["As", "2f", 0.5, 0.5, 0.2554], ["As", "2g", 0, 0.5, 0.4298], ["As", "2g", 0, 0.5, 0.9197]]}}, "values": {"formation_energy_eV_per_atom": -0.841, "energy_above_hull_meV_per_atom": 15, "cohesive_energy_eV_per_atom": 4.82, "band_gap_eV": 0.0, "states_at_fermi_level_per_eV_per_atom": 0.28, "unenhanced_sommerfeld_coefficient_mJ_per_K2_per_mol_of_atoms": 0.67, "density_g_per_cm3": 7.4, "volume_Å3_per_atom": 17.05, "magnetic_order": "none", "dimensions_of_bonding": 3, "is_polar": false, "nearest_neighbours_Å": {"Ni–As": 2.27, "As–As": 2.7, "Zr–As": 2.85}, "neighbours": {"Zr1": "8 As at 2.86 Å and 4 Ni at 3.03 Å [1 more As at 3.75 Å]", "Zr2": "8 As (4 at 2.85, 2 at 2.86 and 2 at 2.87 Å) and 2 Ni at 2.89 Å [1 more As at 3.41 Å]", "Ni1 and Ni2": "4 As at 2.37 Å, 4 Ni at 2.70 Å and 4 Zr at 3.03 Å [NiAs₄ tetrahedron]", "Ni3": "4 As at 2.27 Å and 4 Zr at 2.89 Å [NiAs₄ tetrahedron, angles 107 to 114°]", "As1 and As2": "4 As at 2.70 Å and 4 Zr at 2.86 to 2.87 Å", "As3": "2 Ni at 2.27 Å (114° apart) and 4 Zr at 2.85 Å", "As4": "4 Ni at 2.37 Å and 4 Zr at 2.86 Å"}, "shortest_distances_of_other_pairs_Å": {"Zr–Zr": 3.81}, "lowest_mixture_of_other_formulas": [{"formula": "ZrAs2", "space_group": "Pnma", "share_of_atoms": 0.457, "formation_energy_eV_per_atom": -0.959, "structure_is_from": "the Materials Project"}, {"formula": "Zr2Ni3As3", "space_group": "Pnma", "share_of_atoms": 0.457, "formation_energy_eV_per_atom": -0.861, "structure_is_from": "OQMD"}, {"formula": "NiAs2", "space_group": "Pnnm", "share_of_atoms": 0.086, "formation_energy_eV_per_atom": -0.28, "structure_is_from": "the Materials Project"}], "energy_above_that_mixture_meV_per_atom": 15}, "notes_on_the_results": {"notes": ["Through its 8 As, Zr1 shares faces with 4 Zr, edges with 4 Zr and 4 Ni, and corners with 4 Zr and 8 Ni. Through its 8 As, Zr2 shares faces with 4 Zr, edges with 4 Zr and 2 Ni, and corners with 4 Zr and 4 Ni. Through their 4 As, Ni1 and Ni2 each share edges with 4 Zr and 4 Ni, and corners with 8 Zr and 4 Ni (Ni–As–Ni 107°). Through its 4 As, Ni3 shares edges with 4 Zr, and corners with 8 Zr and 4 Ni (Ni–As–Ni 114°).", "No lower state came from starting with parallel or opposed spins.", "Its electrons could fill whole bands, but these overlap the next by at least 1.29 eV."]}, "run_times": {"relaxation_and_ground_state": ["The learned potential PET-OMat, first guess at the structure, which DFT may not use (15 atoms): 12 s on 4 vCPUs (AMD EPYC).", "r²SCAN single point, 11 runs: from 20 s (15 atoms, 196 k-points, light settings) to 5.4 min (30 atoms, 64 k-points, spin-polarised, light settings) on 4 vCPUs, summing to 11 min.", "r²SCAN single point (30 atoms, 98 k-points, spin-polarised, light settings): 56 s on 16 vCPUs (AMD EPYC).", "r²SCAN relaxation, 2 runs (15 atoms): 39 s (196 k-points, 5 steps) and 50 s (324 k-points, 4 steps) on 4 vCPUs (Intel Xeon 6975P-C).", "r²SCAN single point with band energies (15 atoms, 200 k-points, bands at 111 k-points): 88 s on 4 vCPUs (Intel Xeon 6975P-C).", "Together these used 72 vCPU-minutes."]}}